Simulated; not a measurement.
{"formula": "BaCa4Ag5", "space_group": "P4/mmm", "property": "electric field gradients and quadrupole couplings", "method": {"name": "r²SCAN", "program": "dft", "known_error": "In our tests on 74 crystals, 83 quadrupole couplings of various elements lay typically 10% from the measured ones, and within 25% four times in five, though small ones can be far off."}, "notes": ["The gradients are for atoms at rest. Vzz is the tensor's principal value of largest size. A coupling is the size of eQVzz/h, for the isotope's tabulated quadrupole moment Q (Stone, IAEA, INDC(NDS)-0833, 2021). A site's number counts its element's sites in the structure's order."], "caution": "Some of these results are doubtful; see the notes after them.", "structure": {"cell": {"a": 3.774, "c": 18.677}, "sites": [["Ba", "1a", 0, 0, 0], ["Ca", "2g", 0, 0, 0.2119], ["Ca", "2g", 0, 0, 0.4041], ["Ag", "1d", 0.5, 0.5, 0.5], ["Ag", "2h", 0.5, 0.5, 0.1235], ["Ag", "2h", 0.5, 0.5, 0.3065]], "relaxed_in": "r²SCAN", "starting_structure": "a calculated one from the Alexandria database"}, "values": {"sites": {"Ba": {"Vzz_1e21_V_per_m2": -10.3, "asymmetry": 0.0, "Vzz_axis": "along c", "isotope": "137Ba", "quadrupole_coupling_size_MHz": 58.9, "highest_NQR_line_MHz": 29.5}, "Ca1": {"Vzz_1e21_V_per_m2": 1.12, "asymmetry": 0.0, "isotope": "43Ca", "quadrupole_coupling_size_MHz": 1.1, "highest_NQR_line_MHz": 0.236}, "Ca2": {"Vzz_1e21_V_per_m2": 0.58, "asymmetry": 0.0, "isotope": "43Ca", "quadrupole_coupling_size_MHz": 0.568, "highest_NQR_line_MHz": 0.122}, "Ag1": {"Vzz_1e21_V_per_m2": -0.02}, "Ag2": {"Vzz_1e21_V_per_m2": -0.48, "asymmetry": 0.0}, "Ag3": {"Vzz_1e21_V_per_m2": -0.52, "asymmetry": 0.0}}}, "ground_state": {"method": "r²SCAN", "program": "dft", "energy_above_hull_meV_per_atom": 39, "magnetic_order": "none"}, "notes_on_the_results": {"notes": ["At Ca1, Ca2, Ag1, Ag2 and Ag3, a coarser mesh of k-points may change the gradient by up to a quarter, or by 0.04 × 10²¹ V/m² where it is small.", "At Ag1 the asymmetry comes out as 0.00. Only Vzz is given as a value, and it shows only that the gradient is near zero, since in a metal so small a one may be mostly the k-mesh's noise."]}, "run_times": {"this_property": ["r²SCAN single point with electric field gradients, 2 runs (10 atoms): 12 s (864 k-points) and 18 s (1,452 k-points) on 16 vCPUs (AMD EPYC)."]}}